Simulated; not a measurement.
{"formula": "BeGeP2", "space_group": "I-42d", "property": "Raman spectrum", "method": {"name": "harmonic modes at Γ, from force constants, Born charges and Raman tensors by perturbation theory in r²SCAN, with Placzek's formula for a powder's areas at 532 nm and 300 K, off resonance", "program": "The DFT code, with our own scripts for the modes, their symmetries and their areas", "known_error": "In our tests on 40 insulators, half of 110 measured Raman lines were met within 1.4%, and nine in ten within 7%; the line of largest area was the one that is measured strongest in 8 of 10 crystals (whose spectra we took from memory), and no efficiency was set against a measured one."}, "notes": ["Strongest means of largest area. Widths aren't calculated, and a narrow line may stand taller.", "Stability away from Γ wasn't calculated.", "The remaining notes are on the crystal's structure and ground state.", "The gap in r²SCAN is typically 20 to 30% too narrow, by our tests."], "caution": "Some of these results are doubtful; see the notes after them.", "structure": {"cell": {"a": 5.185, "c": 10.398}, "sites": [["Be", "4a", 0, 0, 0], ["Ge", "4b", 0, 0, 0.5], ["P", "8d", 0.2245, 0.25, 0.125]], "relaxed_in": "r²SCAN", "starting_structure": "a calculated one from the Materials Project"}, "values": {"lines_allowed_by_symmetry": 13, "strongest_line_cm-1": 334, "strongest_line_percent_of_area": 35, "strongest_line_efficiency_1e-9_per_cm_per_sr": 3900, "total_efficiency_1e-9_per_cm_per_sr": 11000, "lines": [{"frequency_cm-1": 145, "symmetry": "E", "area_percent_of_strongest": "<1", "kinetic_energy_and_motion": "Ge 70%, P 27%"}, {"frequency_cm-1": 212, "symmetry": "B2", "area_percent_of_strongest": 14, "kinetic_energy_and_motion": "P 51%, Ge 31%, Be 18%"}, {"frequency_cm-1": 231, "symmetry": "E", "area_percent_of_strongest": 33, "kinetic_energy_and_motion": "P 70%, Ge 16%"}, {"frequency_cm-1": 334, "symmetry": "A1", "area_percent_of_strongest": 100, "kinetic_energy_and_motion": "P 100%"}, {"frequency_cm-1": 377, "symmetry": "B1", "area_percent_of_strongest": 4, "kinetic_energy_and_motion": "P 72%, Ge 23%"}, {"frequency_cm-1": 383, "symmetry": "E", "area_percent_of_strongest": 22, "kinetic_energy_and_motion": "P 75%, Ge 24%"}, {"frequency_cm-1": 403, "symmetry": "B2", "area_percent_of_strongest": 44, "kinetic_energy_and_motion": "P 82%, Ge 18%"}, {"frequency_cm-1": 529, "symmetry": "E", "area_percent_of_strongest": 11, "kinetic_energy_and_motion": "Be 87%; stretches Be–P"}, {"frequency_cm-1": 579, "symmetry": "E", "area_percent_of_strongest": 43, "kinetic_energy_and_motion": "Be 80%, P 20%; stretches Be–P"}, {"frequency_cm-1": 601, "symmetry": "B2", "area_percent_of_strongest": 7, "kinetic_energy_and_motion": "Be 76%, P 23%; stretches Be–P"}], "other_lines_cm-1": [189, 347, 588], "optical_modes_by_where_symmetry_allows_them": {"Raman": "A1 + 3B1", "Raman and infrared": "3B2 + 6E", "neither Raman nor infrared": "2A2"}, "mean_electronic_permittivity": 9.57}, "ground_state": {"method": "r²SCAN", "program": "dft", "energy_above_hull_meV_per_atom": 0, "magnetic_order": "none"}, "notes_on_the_results": {"notes": ["Of the 13 lines, 10 are described in full. What is described has about 99% of the area, and takes in the 8 strongest.", "With a least direct gap of only 1.54 eV in r²SCAN, the Raman strengths are rough, and in our test a gap of 1.2 eV gave ZnO the wrong strongest line. They grow fast as a gap narrows, so any error in the gap shows in them, and a laser of 2.33 eV that is near the real gap, or above it, gives other strengths, by resonance.", "Polar modes are given at their transverse frequencies, with only the Raman area that is scattered near those. Their longitudinal and oblique waves scatter at other frequencies, up to 616 cm⁻¹, and are left out of the lines, the total and the shares."]}, "run_times": {"this_property": ["r²SCAN DFPT Γ-point phonons, permittivity and Born charges with their ground state (8 atoms, 147 k-points, 256-point k-mesh for the field's response in a reduced basis): 1.8 min on 16 vCPUs (AMD EPYC).", "r²SCAN DFPT Raman tensors and χ⁽²⁾ with their ground state (8 atoms, 5×5×5 k-mesh, 1,200-point k-mesh for the field's response in a reduced basis): 18 min on 16 vCPUs (AMD EPYC).", "Together these used 5.4 vCPU-hours."]}}